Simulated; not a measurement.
{"property": "adsorption energy", "adsorbate": "VCl4", "adsorbate_name": "vanadium tetrachloride", "adsorbate_formula": "Cl4V", "surface": "α-cristobalite SiO₂(101) with 4.9 single silanols per nm²", "series": ["Adsorption of compounds of V on α-cristobalite SiO₂(101) with 4.9 single silanols per nm², changing the ligands", "Adsorption of the compounds MCl4 on α-cristobalite SiO₂(101) with 4.9 single silanols per nm², changing the central atom M", "Adsorption of VCl4 on the metals, nitrides and oxides that meet in selective deposition, changing the surface"], "definition": "The energy of the slab with one adsorbate, less those of the relaxed clean slab and the free adsorbate, so that a negative one means binding. It has no zero-point, thermal or spin–orbit term.", "method": "Plane-wave PAW DFT, with a dipole correction and Gaussian smearing of 0.01 eV, extrapolated to none. r²SCAN+rVV10 relaxed the slabs at a cutoff of 570 eV with the Γ point. rev-vdW-DF2, RPBE-D3, HSE06-D3 and ωB97M-V are self-consistent single points on those structures, at 510 eV (570 for ωB97M-V). D3 is the dftd3 library's, with zero damping for RPBE and Becke–Johnson damping for HSE06. The free adsorbate is in a box, at Γ. The DFT code's cutoffs are the middle of a smooth edge, and its single points have its search for lower electronic states. Its runs with the adsorbate are spin-polarised, with the total moment held.", "slab": "The slab was cut from the bulk crystal, with two sheets of tetrahedra. Its lowest layers are held at the bulk's places, and their cut bonds are capped with H. Its top was annealed with the learned potential PET-MAD-S 1.6, and r²SCAN+rVV10 then chose among several forms. Its cell has 64 O, 32 Si and 16 H, and one adsorbate on one side, which is 0.61 per nm².", "search": "The learned potential PET-MAD with D3 and another learned potential proposed poses from 208 starts and 48 further moves. DFT took a few steps in 11 trials, and went on to relax 5. The search was for the whole molecule, and didn't look for its reactions, whose products may lie much lower. Starts were put in contact, so a barrier may lie between the gas and a structure here.", "known_errors": "Against 14 measured energies of small molecules on hydroxylated silica, r²SCAN+rVV10 failed our check. It missed them by 0.51 eV on average (95% of their mean), mostly binding too strongly, and changes between like cases by 0.30 eV (326%). The other methods' errors in the energies were 83% in rev-vdW-DF2, 78% in RPBE-D3, 101% in HSE06-D3 and 93% in ωB97M-V. All but one of those cases set a powder against the best site of a small patch of glass, which has deep hollows and strained Si. They leave out additions across a Si–O bond, by a rule made after the first results. On quartz, the one crystal, r²SCAN+rVV10's error was 5%. None of those adsorbates had Cl or V. In 76 adsorptions of molecules on silicon and, less often, its oxide and nitride, mostly weak ones, the mean differences from our values corrected to CCSD(T) were 8% (0.05 eV) for r²SCAN+rVV10, 10% for rev-vdW-DF2, 12% for ωB97M-V, 15% for RPBE-D3 and 17% for HSE06-D3. In 70 random cases, two searches that were at least as thorough as this one differed by over 0.05 eV in five (by up to 1.2 eV, or about 50%), and in a sixth only one of them found a minimum with the molecule whole. So a lower structure is missed in a few per cent or more. In 25 cases, 1.3 to 2 times the area moved the energy by 0.02 eV on average (1%), and 0.19 at most. In 27 cases on nine crystalline faces, a slab half as thick again moved it by 0.01 eV on average (1%) and 0.08 at most, but on rutile TiO₂(110) the thickness moved it by up to 0.3 eV (12%).", "adsorption_energy_eV": {"r²SCAN+rVV10": -0.65, "rev-vdW-DF2": -0.51, "RPBE-D3": -0.44, "HSE06-D3": -0.72, "ωB97M-V": -0.66}, "agreement": "The 5 functionals agree on the sign. They span 0.28 eV, or 43% of r²SCAN+rVV10's value.", "log10_of_the_desorption_rate_per_s": {"about": "Only an estimate, which takes the binding energy for the barrier. Its prefactor of 1e16 per second is assumed, and could be off by two or three powers of ten. Each 0.1 eV of error in the energy is about another, and r²SCAN+rVV10 mostly binds too strongly, so the true rate is probably higher, and may lie outside the range. A reaction may come first.", "150 °C": {"r²SCAN+rVV10": 8, "range_over_the_functionals": [7, 11]}, "300 °C": {"r²SCAN+rVV10": 10, "range_over_the_functionals": [10, 12]}}, "in_r²SCAN+rVV10": {"geometry": {"about": "A bond here is a distance within 0.4 Å of the sum of two covalent radii, or 0.3 Å with H.", "binding": "Its V is bonded to 1 O of the surface. It accepts 1 hydrogen bond.", "bonds_to_the_surface": {"adsorbate V (which had bonds to 4 Cl) to surface O (which had bonds to 1 H and 1 Si)": {"ang": [2.18], "bond_index_ICOBI": [0.24]}}, "hydrogen_bonds_ang": [{"surface O–H···Cl": 2.38}], "height_of_its_lowest_Cl_over_the_outermost_O_ang": 1.32, "its_most_changed_bonds_free_and_adsorbed_ang": {"V–Cl": [[2.133, 2.198], [2.133, 2.188], [2.133, 2.17], [2.133, 2.153]]}, "largest_move_in_the_slab_but_for_H_ang": {"O": 0.27}, "shortest_distance_to_its_periodic_images_ang": 9.29}, "parts_of_the_energy_eV": {"straining_the_slab": 0.17, "straining_the_adsorbate": 0.46, "joining_the_two_in_those_shapes": -1.28}, "rVV10's_term_within_the_whole_eV": -0.29, "bader_charges_e": {"net_on_the_adsorbate's_atoms": -0.04, "at_its_closest_bonds_before_and_after": {"adsorbate V (which had bonds to 4 Cl)": [1.85, 1.91], "surface O (which had bonds to 1 H and 1 Si)": [-1.45, -1.45]}}, "dipole_of_the_free_adsorbate_debye": 0.0, "shift_of_the_vacuum_level_on_adsorption_eV": 0.4, "moments_muB": {"free_adsorbate": 1.0, "clean_slab": 0.0, "slab_with_the_adsorbate": 1.0, "of_which_on_the_adsorbate_by_hirshfeld": 0.99}, "vibrations": {"about": "Harmonic and unscaled. The slab is fixed but for atoms bonded to the adsorbate (unless 6.5 or more times as heavy as their partner), so some modes are partly the slab's. The zero-point change is with all of it fixed. The adsorbed list has only modes with over 12% of their kinetic energy on the adsorbate, so it may lack the V–O stretching against the surface, in which mostly the slab's lighter atom moves. Modes against the surface are rough, and those under 100 cm⁻¹ aren't listed.", "free_per_cm": [515, 485, 483, 386, 148, 125, 122, 122], "adsorbed_per_cm": [474, 438, 429, 350, 190, 169, 163, 137, 125], "change_of_zero_point_energy_on_adsorption_eV": 0.02}, "other_relaxed_structures": [{"binding": "Its V is bonded to 1 O of the surface. It accepts 1 hydrogen bond.", "closest_bonds": ["adsorbate V (which had bonds to 4 Cl) to surface O (which had bonds to 1 H and 1 Si), 2.24 Å"], "energy_from_the_same_zero_eV": -0.6}, {"binding": "No atom of it is within bonding distance of the surface. It accepts 1 hydrogen bond.", "energy_from_the_same_zero_eV": -0.44}], "structure": {"about": "In Å, from the slab's nearest atom, with z along the outward normal.", "cell_ang": [[12.857, 0.0, 0.0], [-2.052, 12.692, 0.0], [0.0, 0.0, 29.0]], "adsorbate": ["V -0.03 0.51 2.12", "Cl -0.14 1.03 4.22", "Cl -1.59 -1.03 2.19", "Cl -0.68 2.47 1.38", "Cl 2.02 -0.12 2.10"], "nearest_atoms_of_the_slab": ["O 0.00 0.00 0.00", "H -3.10 -0.51 0.43", "H 0.00 -0.97 -0.10", "H -3.25 2.82 0.51", "O -1.14 1.68 -1.73", "O -3.54 -0.05 -0.29", "Si 0.20 0.85 -1.42", "O 1.46 1.83 -1.30", "O -3.88 3.42 0.11", "H 1.17 -3.16 0.06", "O 0.29 -3.09 -0.35", "O 3.52 -3.03 0.06"]}}, "orbital_levels_from_the_vacuum_eV": {"about": "A thin slab's edges differ from a thick crystal's, and may be those of either face. An empty level within 1.2 eV of the vacuum is left out.", "r²SCAN+rVV10": {"clean_slab_over_the_whole_zone": {"highest_filled": -8.31, "lowest_empty": -1.59}, "free_adsorbate": {"highest_filled": -6.34, "lowest_empty": -5.71}, "with_the_adsorbate_on_the_mesh": {"highest_filled": -6.66, "lowest_empty": -5.85, "shares_of_those_on_the_adsorbate": [0.98, 0.97]}}, "HSE06": {"clean_slab_over_the_whole_zone": {"highest_filled": -9.17, "lowest_empty": -1.4}, "free_adsorbate": {"highest_filled": -7.72, "lowest_empty": -5.23}, "with_the_adsorbate_on_the_mesh": {"highest_filled": -8.03, "lowest_empty": -5.33, "shares_of_those_on_the_adsorbate": [0.99, 0.97]}}}, "runs_below": "They are those on the slab with its adsorbate, and any that ran out of memory. The references' had like inputs, and are left out with their warnings. The first steps were stopped after six on purpose, which the DFT code can call a failure.", "run_times": ["relaxations with a learned potential, and not DFT (117 atoms): 18 s on one shared H100.", "search for poses with the learned potential PET-MAD-S 1.6.0 and D3 (117 atoms): 1,242 s on 16 vCPUs (AMD EPYC).", "r²SCAN+rVV10 first steps from several poses in the DFT code, 3 runs (117 atoms): 373 to 1,109 s each on 8 vCPUs (AMD EPYC).", "r²SCAN+rVV10 relaxation, 4 runs (117 atoms): 194 to 1,482 s each on 8 vCPUs (AMD EPYC, Intel Xeon).", "r²SCAN+rVV10 forces at displaced structures, for vibrations, in the DFT code (117 atoms): 4,582 s on 8 vCPUs (AMD EPYC).", "r²SCAN+rVV10 single point, 3 runs (117 atoms): 246 to 858 s each on 8 vCPUs (AMD EPYC).", "rev-vdW-DF2 and RPBE single points (117 atoms): 419 s on 8 vCPUs (AMD EPYC).", "HSE06 single point (117 atoms): 30 s on one H200.", "ωB97M-V single point (117 atoms): 88 s on one H200."]}